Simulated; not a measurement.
{"formula": "ScCr2S4", "space_group": "Imma", "property": "Bader charges", "method": {"name": "r²SCAN, with Bader's analysis of the density", "program": "our DFT code", "known_error": "In our tests on over 100 crystals, our DFT code's and VASP's mean charges of an element differed by 0.01 e in the median, and by about 0.3 e at most, in perchlorates, where our DFT code's match a calculation with all the electrons."}, "notes": ["Sites are numbered by element in the order of the structure's list, and are given only where an element's atoms differ by 0.05 e or more.", "A Bader charge is not an oxidation state: in a salt it's usually smaller, and in an alloy it also counts how the atoms share the space.", "Our own script averages the atoms' charges, and gives any maximum of the density on a bond between two like atoms of a non-metal or metalloid to those atoms.", "Electrons between the atoms, as in an electride, count as an atom's unless the density has a maximum there.", "The remaining notes are on the crystal's structure and ground state.", "Without a U, r²SCAN can turn an insulating sulfide or selenide with moments into a metal, as r²SCAN did GaV₄S₈ in our tests, though most such metals had no gap in HSE06 either.", "r²SCAN can give a metal moments that are too large, or that the real one lacks, and can choose the wrong order."], "caution": "The crystal's structure or ground state is in some doubt; see the notes after the results.", "structure": {"cell": {"a": 7.295, "b": 8.216, "c": 8.662}, "sites": [["Sc", "4e", 0, 0.25, 0.7191], ["Cr", "4a", 0, 0, 0], ["Cr", "4c", 0.25, 0.25, 0.25], ["S", "8h", 0, 0.0589, 0.2673], ["S", "8i", 0.2203, 0.25, 0.9596]], "relaxed_in": "r²SCAN", "starting_structure": "a calculated one from the Alexandria database"}, "values": {"mean_charges_e": {"Sc": 1.84, "Cr": 1.34, "S": -1.13}, "charges_of_unlike_sites_e": {"Cr1": 1.28, "Cr2": 1.4, "S1": -1.08, "S2": -1.18}, "mean_basin_volumes_Å3": {"Sc": 10.2, "Cr": 10.6, "S": 24.6}}, "ground_state": {"method": "r²SCAN", "program": "our DFT code", "energy_above_hull_meV_per_atom": 67, "magnetic_order": "ferromagnetic", "kind_of_order_is_decided_in_this_method": false}, "notes_on_the_results": {"notes": ["The remaining notes are on the crystal's structure and ground state.", "The magnetic order is undecided, since the lowest states are too close to rank with confidence."]}, "run_times": {"this_property": ["Our DFT code, r²SCAN single point with Bader charges (14 atoms, 360 k-points, spin-polarised): 27 s on 16 vCPUs (AMD EPYC)."]}}